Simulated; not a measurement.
{"formula": "NbPt2Zn", "space_group": "P4/mmm", "property": "optical response and colour of a metal", "method": {"name": "r²SCAN", "program": "our DFT code", "known_error": "In our tests on 21 metals, its reflectance near 633 nm missed the measured one by 4 percentage points in the median, but by 19 to 28 in copper, TiN and AuAl₂, and in an earlier test by 38 in VN."}, "notes": ["The spectrum is that of independent particles, without local fields or spin–orbit coupling. The free electrons' damping isn't calculated, but taken as 0.1 eV. The transitions between bands are smeared by 0.1 eV, and their lifetimes, which would smooth peaks and dips, are left out.", "A reflectance is a flat surface's at normal incidence, and the colour is that of its mirror reflection in daylight. They and ε are means over polarisations. The film is free-standing and has that mean ε, and the sunlight is AM1.5G. The sphere is far smaller than the wavelength, and a value for a range is a mean over photon energy. The dip is the lowest clear local minimum from 390 to 750 nm, and its place is only rough.", "The lowest plasmon is taken as the first energy at which ε₁ rises through zero with an ε₂ under 2, or under 5 if that zero is sharp. The strongest peak of energy loss can lie far higher. Over 8 eV ε₁ often grazes zero, so the plasmon can be many eV wide, and another zero could have counted. Its energy hasn't been tested against measurement."], "structure": {"cell": {"a": 2.842, "c": 7.508}, "sites": [["Nb", "1a", 0, 0, 0], ["Pt", "2h", 0.5, 0.5, 0.263], ["Zn", "1b", 0, 0, 0.5]], "relaxed_in": "r²SCAN", "starting_structure": "a calculated one from the Open Quantum Materials Database"}, "values": {"unscreened_plasma_energy_of_free_electrons_eV": 5.7, "polarisation_of_plasmon_and_onset": "none, as they are those of the mean ε", "lowest_plasmon_eV": 12.53, "interband_onset_eV": null, "reflectance_percent": {"450 nm": 52, "550 nm": 58, "633 nm": 58, "650 nm": 58}, "permittivity_at_633_nm": {"ε1": -1.1, "ε2": 24}, "dip_in_reflectance": {"wavelength_nm": 400, "reflectance_percent": 48}, "interband_ε2": {"0.5 eV": 24, "0.75 eV": 37, "1 eV": 37, "1.25 eV": 36, "1.5 eV": 32, "2 eV": 24, "3 eV": 16, "5 eV": 11}, "plasmonic_quality_−ε1/ε2_at_633_nm": 0.04, "colour_CIELAB": {"L*": 81, "a*": -2, "b*": 5, "C*": 5}, "sunlight_absorbed_by_an_opaque_piece_percent": 39, "daylight_through_a_10_nm_film_percent": 19, "width_of_hyperbolic_range_eV": 0.0, "absorption_of_a_small_sphere_in_water_um2_per_um3": {"400 to 700 nm": 13, "700 to 1350 nm": 4.2}, "mean_interband_ε2_from_800_to_2500_nm": 35}, "ground_state": {"method": "r²SCAN", "program": "our DFT code", "energy_above_hull_meV_per_atom": 0, "magnetic_order": "none"}, "repeats": [{"of": "a metal's optical spectrum", "report": ["Where the record gives no value, any figure that this repeat has for it isn't a value either.", "Optical spectrum by independent particles, in VASP with r²SCAN, on the structure that r²SCAN relaxed in our DFT code, without local fields or spin–orbit coupling. It takes from our DFT code what the highest bands add to ε₁. The free electrons' damping isn't calculated, but taken as 0.1 eV. VASP smears the transitions by 0.19 eV, against 0.1 in our DFT code, so more of the lowest ones' absorption can show at 0.5 eV.", "The free electrons' plasma energy is 5.65 eV (5.7 across c and 5.6 along c). The mean ε₁ first rises through zero at 1.13 eV, but with an ε₂ of 39 that is too damped to count as a plasmon. The lowest zero that is sharp, or has little loss, is the plasmon at 12.52 eV.", "The transitions between bands give a mean ε₂ of 26 at 0.5 eV, 35 at 1 eV, 24 at 2 eV, 16 at 3 eV and 11 at 5 eV. Up to 8 eV, it has a peak of 37 at 1.2 eV. It is already over 1 at 0.3 eV, the lowest energy that is looked at, so no onset is given. A clear window, in which it stays under 1 just above the plasmon, is looked for only where the plasmon lies under 5 eV.", "At 633 nm (1.96 eV) the mean ε is −1.5 + 25i, so that −ε₁/ε₂ is 0.06, and a flat surface reflects 58%, as a mean over polarisations. By axis it reflects 57% across c and 60% along c, a contrast of 3 points.", "It reflects 52% at 450 nm, 57% at 550 nm and 59% at 650 nm. In daylight that is a lightness L* of 80, with a* = −1 (red is positive and green negative) and b* = 4 (yellow is positive and blue negative), for a chroma of 5.", "An opaque piece absorbs 39% of sunlight (AM1.5G), and a free film 10 nm thick, with its ε averaged over directions, would pass 19% of daylight.", "A sphere of it in water, far smaller than the wavelength, has a cross-section for absorption, in μm² for each μm³, of 13 from 400 to 700 nm and 4.2 from 700 to 1350 nm, as means over photon energy. It has no strong, clear peak between 0.5 and 5 eV, but rises to 48 by 5 eV. The sphere's plasmon needs ε₁ near −3.5 and a small ε₂.", "From 800 to 2500 nm the transitions between bands give a mean ε₂ of 34. Within that range their ε₂ is 26 at 0.5 eV, 36 at 0.75 eV, 35 at 1 eV, 37 at 1.25 eV and 32 at 1.5 eV.", "From 4.30 eV to 4.91 eV, ε₁ is negative for one polarisation and positive for another, and that is the widest of several such stretches. But to count as hyperbolic it has to be larger in size than ε₂ in both, and no such range is 0.05 eV wide. Within that stretch it comes nearest at 4.60 eV, where ε is −1.8 + 12i across c and 1.7 + 11i along c.", "These values are from the mean of the spectra on several k-meshes, whose plasma energies are 5.6, 5.6 and 5.7 eV."]}], "notes_on_the_results": {"notes": ["The free electrons' plasma energy is 5.70 eV (5.7 across c and 5.8 along c). The mean ε₁ first rises through zero at 2.88 eV, but with an ε₂ of 16 that is too damped to count as a plasmon. The lowest zero that is sharp, or has little loss, is the plasmon at 12.53 eV.", "Up to 8 eV, the mean ε₂ of the transitions between bands has a local peak of 38 at 1.1 eV. It is already over 1 at 0.3 eV, the lowest energy that is looked at, so no onset is given. A clear window, in which it stays under 1 just above the plasmon, is looked for only where the plasmon lies under 5 eV.", "At 633 nm, by axis, ε is 0.59 + 25i across c and −4.5 + 23i along c. Depending on the polarisation, it reflects 57% across c and 60% along c, a contrast of 3 points.", "The absorption of a small sphere of it in water has no strong, clear peak between 0.5 and 5 eV, but rises to 48 μm² per μm³ by 5 eV. The sphere's plasmon needs ε₁ near −3.5 and a small ε₂.", "From 4.37 eV to 4.87 eV, ε₁ is negative for one polarisation and positive for another, and that is the widest of several such stretches. But to count as hyperbolic it has to be larger in size than ε₂ in both, and no such range is 0.05 eV wide. Within that stretch it comes nearest at 4.49 eV, where ε is −1.8 + 12i across c and 1.6 + 9.7i along c."]}, "run_times": {"this_property": ["Our DFT code, r²SCAN single point with independent-particle optics (4 atoms, 968 k-points, 35 empty bands, k·p interpolation between the k-points): 11 min on 4 vCPUs (AMD EPYC)."]}}